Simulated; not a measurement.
{"material": "amorphous As₂₃Se₄₁Te₃₆", "family": "selector and phase-change alloys", "design": {"base": "Se", "second": "As", "second_percent": 23, "third": "Te", "third_percent": 36, "fourth": null, "fourth_percent": 0}, "nominal_atomic_percent": {"As": 23.0, "Se": 41.0, "Te": 36.0}, "method": "One cell of this glass, which learned potentials quenched from the melt and DFT then relaxed. One cell's values scatter about the glass's. The melts were cooled under a load, which was chosen to bring six trial glasses near their measured densities. So fast a quench leaves more disorder than a real glass has, and the composition may really crystallise or unmix. VASP then calculated the cells in r²SCAN+rVV10 at one k-point, without spin. A cell counts as relaxed if no force is over 0.15 eV/Å. A learned potential proposes how the ions follow a strain or a field, and directions in which it slides are pinned. That can leave one cell's modulus a fifth too high. The moduli are Voigt's averages, an upper bound. Neighbours are counted within 0.4 Å of the sum of their covalent radii but not across four-membered rings, and their means are over the atoms. The mean bond length averages each kind of bond's median. The formation energy is from the elements' crystals and molecules, whose runs had their own cutoff and k-meshes, with no correction. The electrons' responses are plain r²SCAN's. The spectrum is of independent electrons on a finer mesh, with the empty bands raised by HSE06's shift. Tauc's line is fitted where α is 100,000 to 400,000 per cm. The index is at 1550 nm, from that spectrum alone. The index leaves out the defects' absorption, below the Tauc gap or under 0.25 eV in r²SCAN. A nearly gapless cell's index can be a fifth from the others'.", "check_against_measurements": {"summary": "Against measurements on chalcogenide films and glasses, this method's mean error, and its root-mean-square error in a change, were: density 3% low and 4% (32 cases, and 1 with no value); Young's modulus 14% low and 20% (32 cases); index 7% high and 11% (18 cases); dielectric constant κ 4% high and 24% (8 cases, and 2 with no value); Tauc gap 22% low and 29% (27 cases). Over amorphous materials of all sorts, they were 1% high and 2% for 50 bond lengths, and 1% high and 13% for 53 coordination numbers. Between like materials the Tauc gap did no better than predicting no change. There were too few cases to judge dielectric constant κ. No formation energy or thermal conductivity was compared.", "properties": {"density": {"bar": "met", "least_change_taken_as_resolved": "10%"}, "Young's modulus": {"bar": "missed, with an error in a change of 20%, against a bar of 13% and 44% for predicting no change", "least_change_taken_as_resolved": "22%"}, "refractive index": {"bar": "missed, with an error in a change of 11%, against a bar of 3.5% and 22% for predicting no change", "least_change_taken_as_resolved": "13%"}, "mean bond length": {"bar": "missed, with an error in a change of 2.7% among films, against a bar of 2% and 22% for predicting no change", "least_change_taken_as_resolved": "4%"}, "mean coordination number": {"bar": "missed, with an error in a change of 13% (15% among films), against a bar of 10% and 69% for predicting no change", "least_change_taken_as_resolved": "17%"}}, "failed": {"Tauc gap, between like materials": "an error in a change of 29%, against a bar of 9% and 24% for predicting no change"}}, "atoms_in_the_cell": {"As": 22, "Se": 40, "Te": 35}, "density_g_per_cm3": 5.024, "youngs_modulus_gpa": 18.858, "mean_coordination": 2.289, "mean_bond_length_angstrom": 2.558, "formation_energy_ev_per_atom": 0.056, "refractive_index": 3.85, "tauc_gap_ev": 0.795, "bulk_modulus_gpa": 15.23, "shear_modulus_gpa": 7.289, "hse06_gap_between_levels_at_gamma_ev": 0.251, "failures": ["It gave no response to a field. Its gap in r²SCAN is under 0.25 eV, which is too narrow for a finite field."], "structure_from_the_learned_potential": {"cubic_cell_side_angstrom": 14.559, "positions_angstrom": {"As": [[3.717, 4.739, 0.546], [6.971, 10.4, 9.464], [10.373, 13.594, 14.49], [0.549, 10.379, 5.096], [9.556, 8.849, 10.556], [12.263, 3.767, 8.756], [2.304, 14.43, 12.685], [11.886, 0.53, 7.513], [0.886, 2.227, 0.52], [12.836, 6.891, 14.494], [5.925, 2.882, 8.547], [11.295, 1.658, 12.077], [1.159, 7.229, 4.184], [14.303, 10.067, 13.439], [7.177, 9.157, 3.577], [0.755, 10.439, 8.503], [12.938, 8.24, 9.239], [4.645, 12.068, 11.634], [11.315, 5.483, 3.295], [2.032, 14.462, 4.245], [1.952, 3.107, 8.321], [3.401, 12.386, 4.151]], "Se": [[12.924, 10.344, 7.997], [3.601, 1.6, 3.512], [9.887, 1.328, 14.038], [9.439, 7.117, 7.006], [4.689, 14.088, 12.986], [12.991, 0.001, 12.681], [10.127, 10.775, 5.483], [2.436, 2.218, 13.196], [1.921, 11.059, 13.955], [13.019, 10.814, 0.8], [4.15, 0.622, 1.444], [3.091, 5.939, 13.087], [13.41, 2.926, 14.071], [5.037, 9.833, 2.795], [5.465, 8.277, 0.425], [10.325, 7.64, 3.735], [2.061, 8.685, 5.924], [1.545, 4.349, 1.49], [0.435, 7.913, 14.31], [0.726, 4.918, 9.197], [4.075, 6.548, 2.039], [2.339, 14.521, 6.581], [9.841, 0.661, 10.397], [1.604, 11.141, 3.084], [10.067, 4.885, 1.292], [3.937, 3.557, 9.708], [9.333, 10.581, 8.891], [8.421, 10.917, 1.008], [6.659, 4.982, 7.557], [11.829, 9.008, 11.244], [12.746, 0.258, 2.515], [9.813, 6.723, 9.258], [6.62, 12.647, 10.334], [5.191, 2.353, 6.322], [8.123, 13.247, 0.827], [13.847, 8.731, 3.808], [0.572, 8.674, 10.142], [8.292, 0.068, 3.929], [13.362, 6.009, 2.144], [13.362, 1.631, 9.108]], "Te": [[9.762, 2.794, 8.829], [11.269, 9.031, 0.321], [7.128, 9.993, 13.564], [9.323, 2.366, 2.998], [8.032, 6.498, 1.207], [13.563, 13.42, 6.249], [11.743, 7.788, 5.843], [3.767, 9.686, 9.266], [5.263, 14.373, 6.601], [0.711, 12.74, 9.854], [11.732, 12.913, 4.26], [1.216, 13.333, 0.321], [13.743, 2.08, 3.944], [12.224, 5.101, 11.095], [8.624, 4.052, 12.403], [4.903, 12.478, 2.016], [0.049, 3.914, 11.783], [8.741, 6.795, 12.956], [8.616, 4.098, 5.03], [8.188, 14.556, 6.47], [5.523, 6.74, 12.777], [6.342, 3.451, 13.801], [14.553, 5.389, 5.681], [6.341, 6.567, 9.532], [7.748, 11.377, 4.977], [6.112, 7.533, 5.39], [5.643, 10.46, 7.147], [9.729, 12.515, 12.148], [6.37, 5.319, 3.65], [2.47, 4.097, 5.866], [6.762, 1.872, 1.6], [11.695, 2.503, 5.727], [3.62, 6.882, 9.232], [3.414, 13.099, 9.494], [12.41, 12.37, 11.47]]}}, "structure_relaxed_by_dft": {"cubic_cell_side_angstrom": 14.526, "positions_angstrom": {"As": [[3.758, 4.684, 0.507], [6.904, 10.299, 9.427], [10.247, 13.571, 14.447], [0.477, 10.454, 5.106], [9.51, 8.805, 10.381], [11.691, 3.805, 8.69], [2.391, 14.524, 12.649], [11.772, 0.856, 7.06], [0.846, 2.328, 0.464], [12.991, 6.974, 0.128], [5.848, 2.694, 8.754], [11.351, 1.451, 11.963], [1.062, 7.268, 4.17], [14.396, 10.153, 13.668], [7.006, 8.977, 3.624], [0.596, 10.707, 8.382], [12.895, 8.232, 9.005], [4.593, 12.27, 11.386], [11.123, 5.449, 3.399], [2.167, 14.487, 3.977], [1.951, 3.154, 8.361], [3.424, 12.34, 4.145]], "Se": [[12.827, 10.256, 7.685], [3.775, 1.712, 3.444], [9.674, 1.262, 13.733], [9.227, 7.095, 6.907], [4.797, 14.261, 12.794], [12.932, 14.364, 12.828], [10.172, 10.701, 4.834], [2.412, 2.356, 13.102], [2.093, 11.23, 13.984], [13.126, 10.998, 1.004], [4.564, 0.73, 1.391], [3.252, 6.023, 13.059], [13.276, 2.922, 14.039], [4.801, 9.721, 3.055], [5.642, 8.328, 0.371], [10.003, 7.569, 3.615], [1.976, 8.742, 5.91], [1.49, 4.508, 1.291], [0.601, 8.022, 0.152], [0.785, 4.993, 9.254], [4.227, 6.377, 2.13], [2.155, 0.015, 6.35], [10.197, 0.237, 10.155], [1.563, 11.198, 3.071], [10.011, 4.62, 1.375], [3.889, 3.604, 9.807], [9.205, 10.475, 8.685], [8.494, 10.938, 1.346], [6.719, 4.762, 7.752], [11.811, 9.012, 11.006], [12.738, 0.302, 2.235], [9.776, 6.651, 9.122], [6.694, 12.589, 10.226], [5.142, 2.17, 6.512], [8.062, 13.268, 0.991], [13.703, 8.766, 3.856], [0.535, 8.855, 9.946], [7.904, 14.312, 4.319], [13.284, 5.978, 2.363], [13.176, 1.917, 8.753]], "Te": [[9.427, 2.454, 9.144], [11.488, 9.176, 0.284], [7.481, 9.964, 13.717], [9.398, 1.78, 3.63], [8.152, 6.357, 1.346], [13.437, 13.595, 6.065], [11.528, 7.706, 5.766], [3.63, 9.636, 9.331], [5.043, 14.137, 6.754], [0.406, 12.927, 9.831], [11.647, 12.938, 4.063], [1.45, 13.519, 0.414], [14.067, 1.877, 3.622], [12.165, 5.119, 10.978], [8.947, 4.314, 12.368], [5.017, 12.156, 2.092], [14.503, 3.817, 11.655], [8.949, 7.048, 13.14], [8.586, 3.914, 5.17], [8.005, 14.061, 6.856], [5.671, 6.873, 12.733], [6.476, 3.762, 13.513], [14.499, 5.524, 5.868], [6.379, 6.523, 9.562], [7.696, 11.069, 5.179], [5.928, 7.23, 5.331], [5.417, 10.265, 7.227], [9.711, 12.123, 12.266], [6.273, 5.046, 3.599], [2.44, 4.208, 5.926], [6.883, 1.923, 1.287], [12.115, 2.936, 5.287], [3.621, 6.827, 9.313], [3.152, 13.348, 9.366], [12.477, 12.118, 11.621]]}}, "run_times": ["melt and quench on a learned NEP in LAMMPS, and an anneal on PET-MAD-S 1.6, 6 runs (97 to 103 atoms): 1,157 to 1,268 s each on 4 vCPUs (AMD EPYC).", "r²SCAN+rVV10 relaxation in VASP, 6 runs (97 to 103 atoms): 978 to 2,328 s each on 16 vCPUs (AMD EPYC, Intel Xeon).", "r²SCAN response to a field in VASP, 2 runs (97 to 103 atoms): 3,105 to 10,601 s each on 16 vCPUs (AMD EPYC).", "r²SCAN+rVV10 force constants in VASP (97 atoms): 567 s on 16 vCPUs (AMD EPYC).", "r²SCAN+rVV10 elastic constants in VASP, 6 runs (97 to 103 atoms): 816 to 2,480 s each on 16 vCPUs (AMD EPYC, Intel Xeon).", "HSE06 levels in VASP, 4 runs (97 to 103 atoms): 149 to 332 s each on 16 vCPUs (AMD EPYC).", "r²SCAN optical spectrum in VASP, 4 runs (97 to 103 atoms): 555 to 910 s each on 16 vCPUs (AMD EPYC).", "r²SCAN response to a field in VASP, with no result, 2 runs: 107 to 174 s each on 16 vCPUs (AMD EPYC)."]}